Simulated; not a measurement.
{"material": "Pnma LaLuO₃(111) on I4₁/amd Mo₂N(101), which rearranged", "what": "A dielectric film's permittivity, and the inverse capacitance of its ideal interface, calculated in r²SCAN+rVV10", "check_against_measurements": "The interface capacitance from this method failed its check against measurements, so it is only an ideal, abrupt interface's and shouldn't be taken for a real device's. On six measured capacitors it did worse than guessing, being about 60 m²/F too low for two of amorphous Al₂O₃, for which sapphire stood in, and from 7 too low to 9 too high for the others. The permittivities were far better than guessing, but also missed the bars that were set beforehand: the static one through a few crystals with soft modes, and the electronic one narrowly.", "cell": {"method": "Both lattices are from r²SCAN+rVV10 in VASP, and the electrode is strained to fit the film. This is the pair's smallest fit, whose faces needn't be those that would grow. The learned potential PET-MAD, with D3's dispersion, relaxed 96 placings and chose the endings and how the two lie. r²SCAN+rVV10 in our DFT code then relaxed the stack to 0.01 eV/Å, within any symmetry that it nearly had, and with the electrode's last 3 Å held where that potential left it. The DFT runs have no spin. It wasn't searched for unstable modes, and nothing tests whether the two would react.", "film": {"bulk_lattice_lengths_A": [5.956, 8.295, 5.778], "atoms": 120, "thickness_between_outer_atoms_A": 21.8, "plane_at_the_interface_before_relaxing": "3 O and 1 La"}, "electrode": {"bulk_lattice_lengths_A": [4.255, 4.255, 7.913], "atoms": 72, "thickness_between_outer_atoms_A": 10.4, "plane_at_the_interface_before_relaxing": "4 Mo", "strain_in_the_plane": "+3.3% and −2.6%"}, "shortest_distance_across": "1.97 Å, from the electrode's Mo to the film's O"}, "warnings": ["Some of these results are doubtful; see the notes after them."], "definitions": "The permittivity is along the film's normal. For a film of thickness t, 1/C per area is t/(ε ε₀) plus this one interface's inverse capacitance, and a capacitor's other interface adds its own. t counts from where the film would begin if all its atoms had the density of its middle, and each Å by which that plane is moved into the film adds 11.29/ε m²/F. A negative value only means that the film acts thinner than t. The added oxide thickness is the same quantity in Å of SiO₂. The electrode's imperfect screening is included. A small part of that, the Fermi level's rise within its bands, was worked out from its levels outside the program. Here t counts from 0.89 Å above the electrode's highest atom. Our DFT code's own output counts t from the input's dielectric_boundary, midway between the two sides, and lacks that small part, so it prints another value.", "with_relaxed_ions": {"method": "r²SCAN+rVV10, on 4×3 k-points with 0.15 eV of Gaussian smearing. A charged sheet over the film draws in 3×10¹² electrons per cm², and the values come from a straight line through the potential's change in the film. The ions relax in its field, at 0 K, with the film free along its normal and in shear but clamped in its plane. Constant forces cancel those that the first relaxation left.", "program": "Our DFT code (PAW, 500 eV)", "known_error": "The permittivity was a median of 4% from measurements at room temperature, on 39 crystals, but four of the five measured above 30 came out 18 to 110% too high. The inverse capacitance failed its check, and in trials on about 40 stacks a thicker film, a tighter relaxation or an electrode's finer k-mesh moved it by up to 0.8 m²/F, but for one that then fell into another structure.", "warnings": ["Some of these results are doubtful; see the notes after them."], "why_null": "The film is too thin or uneven for one permittivity, which varies by 5% in its middle.", "errors_from_the_lines_bend_and_any_leak_alone": {"permittivity": 1.0, "inverse_capacitance_m2_per_F": 0.2}, "static_permittivity": null, "inverse_interface_capacitance_m2_per_F": 1.3, "added_oxide_thickness_A": 0.4, "notes_on_the_results": {"warnings": ["The gate stack's results may be inaccurate because the permittivity varies by 4.6% near the middle of the film. Use a thicker film of one material.", "So high a permittivity rests on a soft mode, and is very sensitive to the lattice and the temperature."]}}, "with_frozen_ions": {"method": "r²SCAN+rVV10, on 4×3 k-points with 0.15 eV of Gaussian smearing. A charged sheet over the film draws in 3×10¹² electrons per cm², and the values come from a straight line through the potential's change in the film. The ions are frozen.", "program": "Our DFT code (PAW, 500 eV)", "known_error": "The permittivity was 5% too high on average, against 36 measured crystals. This inverse capacitance wasn't compared with measurements. A k-mesh twice as fine moved it by up to 0.3 m²/F on ten electrodes. VASP repeated it within 0.5 on five of the six stacks that had a value in both codes.", "errors_from_the_lines_bend_and_any_leak_alone": {"permittivity": 0.008, "inverse_capacitance_m2_per_F": 0.05}, "electronic_permittivity": 4.44, "inverse_interface_capacitance_m2_per_F": 1.0, "added_oxide_thickness_A": 0.3}, "bulk_crystal": {"method": "The dielectric response of the film's bulk crystal in r²SCAN+rVV10, along the film's normal, at 0 K and in a fixed cell", "program": "our DFT code", "known_error": "Against measurements, the electronic value was 5% too high on average (41 crystals). The static one was a median of 5% off (43), but up to 60% too high where a mode is soft, and over three times too high in rutile.", "warnings": ["Some of these results are doubtful; see the notes after them."], "pressure_at_this_lattice_GPa": 2.5, "static_permittivity": 28.1, "electronic_permittivity": 4.44, "notes_on_the_results": {"warnings": ["The static dielectric tensor may be off by 0.1% because a polar mode is soft. Rerun with .accuracy('high') and without any SCF tolerance, then compare the two tensors."]}}, "structure": {"about": "As relaxed above. The first 120 atoms are the film's.", "cell_in_the_plane_A": [[8.298, 0.0], [4.023, 9.274]], "symbols": "La O O O Lu Lu O O O La La O O O Lu Lu O O O La La O O O Lu Lu O O O La La O O O Lu Lu O O O La La O O O Lu Lu O O O La La O O O Lu Lu O O O La La O O O Lu Lu O O O La La O O O Lu Lu O O O La La O O O Lu Lu O O O La La O O O Lu Lu O O O La La O O O Lu Lu O O O La La O O O Lu Lu O O O La Mo N N Mo Mo Mo Mo N N Mo Mo Mo Mo N N Mo Mo Mo Mo N N Mo Mo Mo Mo N N Mo Mo Mo Mo N N Mo Mo Mo Mo N N Mo Mo Mo Mo N N Mo Mo Mo Mo N N Mo Mo Mo Mo N N Mo Mo Mo Mo N N Mo Mo Mo Mo N N Mo Mo Mo", "positions_A": "6.05 8.71 39.47; 7.34 3.53 39.07; 8.55 0.73 39.00; 5.56 6.35 39.32; 7.65 5.62 38.85; 3.57 5.74 38.66; 9.83 5.12 38.83; 3.21 1.38 38.70; 7.99 7.69 38.26; 1.30 2.76 38.19; 5.87 2.73 37.69; 5.65 8.70 37.17; 3.26 7.17 37.24; 4.21 4.38 37.27; 11.92 9.32 37.01; 3.65 0.20 36.90; 7.40 5.23 36.77; 8.01 2.22 36.56; 5.77 0.39 36.50; 5.63 6.67 36.07; 9.46 6.74 36.16; 2.91 1.86 35.75; 7.47 7.99 35.28; 9.85 4.60 35.22; 3.59 3.82 35.18; 7.82 3.83 35.09; 5.72 3.18 35.00; 3.95 8.99 34.84; 4.29 5.80 34.36; 6.09 1.00 34.09; 1.78 0.95 33.92; 9.88 7.26 33.86; 7.47 5.42 33.59; 8.30 2.47 33.46; 7.84 7.58 33.18; 3.63 7.57 33.21; 3.25 3.36 33.03; 4.08 0.47 32.94; 5.74 7.85 32.61; 9.80 4.90 32.56; 5.50 4.84 32.44; 11.23 9.30 32.03; 3.25 6.17 31.57; 5.84 2.68 31.53; 7.92 2.00 31.35; 3.78 1.99 31.38; 1.71 1.31 31.20; 8.32 7.11 31.10; 8.63 3.99 30.70; 6.06 8.42 30.28; 10.10 8.38 30.16; 5.85 5.46 30.14; 3.51 3.53 29.81; 4.29 0.62 29.72; 3.78 5.70 29.49; 7.93 5.69 29.49; 7.53 1.53 29.24; 4.05 7.87 29.17; 10.01 5.94 28.83; 5.75 3.04 28.78; 1.51 2.99 28.68; 7.24 7.43 28.29; 7.53 4.31 27.83; 1.83 0.81 27.79; 7.93 9.42 27.61; 12.08 9.42 27.60; 10.01 8.72 27.46; 4.31 5.22 27.40; 4.60 2.12 26.92; 10.33 6.55 26.57; 6.08 6.49 26.47; 1.83 3.59 26.39; 7.78 1.66 26.02; 4.31 8.01 26.00; 8.05 3.84 25.73; 3.91 3.85 25.73; 7.56 8.98 25.49; 8.32 6.02 25.45; 5.99 4.10 25.08; 1.74 1.20 25.00; 5.76 1.17 24.89; 3.22 5.58 24.57; 3.52 2.48 24.04; 10.14 8.27 24.01; 3.92 7.55 23.91; 8.06 7.55 23.89; 6.00 6.92 23.64; 8.63 3.31 23.67; 0.62 0.22 23.16; 6.31 4.72 22.73; 2.08 4.63 22.70; 6.09 1.65 22.56; 7.77 9.11 22.33; 8.66 6.19 22.28; 4.00 1.98 21.92; 8.22 1.97 21.97; 3.51 7.06 21.80; 4.33 4.14 21.62; 1.96 2.21 21.26; 10.05 8.59 21.42; 5.79 8.41 21.23; 7.57 3.73 20.87; 7.83 0.58 20.36; 6.15 6.16 20.62; 8.28 5.72 20.16; 4.03 5.76 20.13; 10.31 5.02 20.14; 4.40 1.68 19.74; 8.43 7.83 19.71; 2.27 2.97 18.98; 6.36 2.99 18.96; 2.22 0.40 18.08; 4.48 7.56 19.01; 4.39 4.45 18.28; 8.34 0.27 18.30; 8.34 9.35 18.37; 7.65 5.05 18.19; 8.50 2.56 18.04; 6.28 0.68 17.86; 6.12 6.68 17.62; 8.29 8.60 6.26; 10.36 8.59 6.00; 4.25 1.23 6.87; 6.32 1.11 7.03; 4.21 3.00 7.85; 4.26 0.09 8.77; 6.31 1.75 9.71; 4.24 1.99 9.75; 8.29 8.29 10.63; 10.36 8.49 10.60; 4.24 0.94 11.57; 6.31 2.55 12.49; 10.35 8.86 13.24; 8.28 9.12 13.44; 6.31 1.43 14.33; 4.22 1.78 14.36; 8.27 8.08 15.21; 6.29 0.24 15.94; 6.28 3.96 6.26; 8.35 3.95 6.00; 6.26 5.86 6.87; 8.33 5.75 7.03; 6.22 7.64 7.85; 6.27 4.73 8.77; 8.33 6.36 9.69; 6.25 6.58 9.74; 6.28 3.67 10.69; 8.35 3.91 10.63; 6.26 5.62 11.64; 8.30 7.25 12.46; 8.35 4.72 13.73; 6.30 4.47 13.43; 8.04 6.03 15.51; 6.14 6.29 14.35; 6.24 3.37 15.14; 8.24 4.19 16.40; 4.14 8.60 6.26; 6.21 8.59 6.00; 8.40 1.23 6.87; 2.17 1.11 7.03; 8.36 3.00 7.85; 0.11 0.09 8.77; 2.16 1.75 9.71; 8.39 1.99 9.74; 4.14 8.28 10.63; 6.21 8.49 10.61; 8.40 0.94 11.56; 2.14 2.55 12.50; 6.20 8.88 13.25; 4.13 9.10 13.39; 2.15 1.43 14.37; 8.38 1.78 14.32; 4.13 8.24 15.23; 2.23 0.27 16.02; 2.13 3.96 6.26; 4.20 3.95 6.00; 10.41 5.86 6.87; 4.18 5.75 7.03; 10.37 7.64 7.85; 2.12 4.73 8.77; 4.18 6.36 9.71; 10.40 6.58 9.74; 2.12 3.66 10.70; 4.20 3.91 10.70; 10.38 5.61 11.64; 4.14 7.20 12.48; 4.19 4.55 13.34; 2.09 4.49 13.45; 4.26 6.33 15.75; 10.53 6.31 14.40; 2.17 3.38 15.15; 4.18 4.51 16.30"}, "notes_on_the_results": {"warnings": ["The electrode's bonds have changed by 0.19 Å rms since it was joined, so it may no longer have the named structure."]}, "run_times": ["structure search with the learned potential PET-MAD and D3 (192 atoms): 654 s on 16 vCPUs (AMD EPYC).", "r²SCAN+rVV10 relaxation of the stack in our DFT code (192 atoms): 1,483 s on 32 vCPUs (AMD EPYC).", "r²SCAN+rVV10 gating of the stack with frozen ions in our DFT code (192 atoms): 1,240 s on 60 vCPUs (Intel Xeon).", "r²SCAN+rVV10 gating of the stack with relaxed ions in our DFT code (192 atoms): 10,641 s on 60 vCPUs (Intel Xeon).", "r²SCAN+rVV10 dielectric response of the bulk crystal in our DFT code (20 atoms): 229 s on 16 vCPUs (AMD EPYC)."]}